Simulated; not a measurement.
{"formula": "EuSbO2I", "space_group": "Cmcm", "property": "band gap", "method": {"name": "HSE06, without phonons or spin–orbit coupling", "program": "our DFT code", "known_error": "In our tests on three rock-salt chalcogenides of divalent europium, HSE06's gap was 1 to 1.5 eV narrower than the measured one, and we have no test on its other compounds."}, "notes": ["The least direct gap is taken within one spin.", "With divalent europium this gap depends on the code: VASP's is usually about 0.3 eV narrower than our DFT code's.", "Spin–orbit coupling, which is left out, may narrow this gap.", "In our tests on 207 iodides, it took 0.2 eV off the gap in the median, and up to 0.5.", "HSE06's band edges were sought on its k-mesh, at points where the ground state's bands lie at or near their edges, and where its own levels pointed to a narrower gap. So a place that symmetry doesn't fix is usually taken from those bands, and is only rough.", "HSE06 with spin–orbit coupling isn't set up here for magnets.", "Coordinates of k are in the reciprocal axes of the conventional cell.", "The remaining notes are on the crystal's structure and ground state.", "r²SCAN can make the volume of a compound of divalent Eu 5% too small.", "r²SCAN puts europium's filled 4f states too high, so the real gap may be much wider than r²SCAN's.", "The ground state's two gaps alone don't show whether spin–orbit coupling has inverted the bands.", "r²SCAN can choose the wrong magnetic order, or give one to a crystal that really has none."], "caution": "The crystal's structure or ground state is in some doubt; see the notes after the results.", "values": {"band_gap_eV": 2.18, "gap_type": "indirect, but nearly direct", "valence_top_at": "zone-boundary point k = (0, 0, 0.5)", "conduction_bottom_at": "near k = (0.16, 0, 0)", "least_direct_gap_eV": 2.2, "least_direct_gap_at": "near k = (0.16, 0, 0)", "band_gap_with_spin_orbit_eV": null}, "structure": {"cell": {"a": 5.788, "b": 13.616, "c": 5.554}, "sites": [["Eu", "4c", 0, 0.1003, 0.25], ["Sb", "4c", 0, 0.4313, 0.25], ["O", "8e", 0.2768, 0, 0], ["I", "4c", 0, 0.7555, 0.25]], "relaxed_in": "r²SCAN", "starting_structure": "a calculated one, made by putting other elements into a structure from the Materials Project or the Crystallography Open Database and relaxing it with the learned potential PET-OMat"}, "ground_state": {"method": "r²SCAN", "program": "our DFT code", "energy_above_hull_meV_per_atom": 0, "band_gap_eV": 0.4, "band_gap_with_spin_orbit_eV": 0.18, "magnetic_order": "ferromagnetic"}, "notes_on_the_results": {"notes": ["Both edges belong to the majority spin.", "The remaining notes are on the crystal's structure and ground state.", "Going by its formulas, the lowest mixture of competing phases holds more trivalent Eu than the crystal does. r²SCAN binds that ion too weakly, and so puts the crystal too low against that mixture."]}, "run_times": {"this_property": ["Our DFT code, HSE06 single point with band energies (10 atoms, 36 k-points, bands at 8 k-points, spin-polarised): 35 s on 16 vCPUs (AMD EPYC)."]}}